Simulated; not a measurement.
{"material": "amorphous Sb₅₈Ge₅S₃₇", "nominal_atomic_percent": {"Ge": 5.0, "S": 37.0, "Sb": 58.0}, "how_its_cells_were_made": "A learned potential (a NEP) cooled 6 melts of about 100 atoms (starting temperature 1200 K) at 0.7 K/ps, under 0.3 GPa, and another, PET-MAD, annealed them. VASP, in r²SCAN+rVV10 without spin, then relaxed each glass's atoms and volume at 0 K. The melts were cooled under a load, which was chosen to bring six trial glasses near their measured densities. So fast a quench leaves more disorder than a real glass has, and the composition may really crystallise or unmix.", "cell": "Number 6 of 6. One cell's values scatter about the glass's.", "atoms_in_the_cell": {"Ge": 5, "S": 37, "Sb": 58}, "structure": {"method": "A learned potential's quench, last relaxed in r²SCAN+rVV10 by our DFT code.", "cubic_cell_side_angstrom": 14.32, "positions_angstrom": {"Ge": [[1.1, 9.74, 11.38], [6.73, 4.04, 2.73], [3.79, 6.56, 6.51], [9.07, 8.82, 9.28], [6.94, 2.18, 8.57]], "S": [[8.99, 14.23, 4.75], [5.6, 12.77, 3.67], [4.54, 0.66, 13.16], [2.31, 0.87, 4.01], [4.26, 9.73, 13.38], [5.99, 3.6, 7.09], [8.85, 7.62, 11.13], [11.28, 8.88, 8.73], [4.49, 5.07, 12.42], [3.66, 9.8, 2.33], [4.1, 9.88, 9.54], [3.22, 12.81, 6.99], [5.6, 0.41, 8.77], [7.24, 10.31, 1.38], [8.91, 1.31, 7.96], [7.82, 10.55, 5.22], [6.94, 12.42, 12.69], [10.68, 12.43, 7.17], [6.29, 6.88, 0.35], [2.05, 7.68, 11.56], [9.7, 4.47, 12.68], [8.1, 10.83, 9.34], [6.09, 5.73, 4.05], [10.32, 5.68, 8.74], [7.24, 3.38, 10.42], [13.11, 10.3, 6.19], [7.44, 14.26, 1.27], [1.84, 3.01, 0.63], [11.83, 14.21, 9.96], [10.78, 10.89, 3.61], [5.1, 3.49, 1.27], [13.76, 0.9, 1.62], [6.69, 2.21, 4.06], [12.86, 3.76, 10.85], [13.86, 13.96, 6.85], [7.82, 7.96, 7.61], [4.94, 8.39, 5.65]], "Sb": [[6.52, 10.06, 7.46], [11.83, 6.35, 5.04], [5.46, 0.74, 2.51], [1.89, 0.71, 1.63], [8.06, 1.83, 14.15], [3.24, 1.57, 11.24], [12.59, 5.92, 9.45], [5.24, 5.46, 8.55], [4.18, 5.65, 0.47], [4.12, 12.16, 10.53], [11.64, 2.83, 7.17], [6.71, 0.42, 11.91], [13.64, 4.95, 6.84], [3.81, 4.74, 4.54], [13.04, 1.33, 5.25], [1.13, 2.92, 5.29], [2.07, 2.03, 7.89], [11.28, 6.43, 12.8], [8.92, 4.8, 1.49], [9.92, 0.58, 11.31], [10.78, 0.87, 13.97], [13.92, 2.39, 13.94], [0.06, 11.49, 1.73], [0.01, 12.18, 5.21], [4.32, 0.66, 6.63], [1.78, 13.04, 9.07], [12.89, 4.47, 3.11], [8.37, 12.26, 3.43], [2.47, 4.68, 8.99], [10.56, 10.23, 6.05], [0.95, 7.52, 0.89], [10.45, 2.94, 3.03], [8.4, 13.35, 6.94], [9.3, 7.34, 2.81], [0.58, 10.38, 8.83], [13.55, 1.65, 9.66], [9.24, 11.72, 12.12], [1.07, 8.46, 4.86], [6.5, 8.1, 2.53], [1.53, 6.13, 3.37], [2.25, 4.17, 11.9], [8.08, 9.14, 13.0], [12.14, 10.93, 9.89], [13.02, 12.04, 13.58], [12.27, 12.85, 3.23], [10.39, 12.4, 0.35], [9.81, 4.29, 5.5], [3.44, 10.19, 4.75], [5.15, 11.59, 1.41], [10.37, 8.48, 0.36], [12.93, 9.47, 12.32], [13.45, 8.93, 2.62], [4.43, 8.25, 11.43], [1.46, 7.21, 7.56], [13.3, 5.44, 0.38], [0.7, 0.42, 11.9], [9.85, 3.46, 10.41], [2.58, 11.46, 12.83]]}}, "density": {"method": "The volume that VASP's r²SCAN+rVV10 gave after the learned potential's quench.", "known_error": "It was about 4% under the measured density in 32 chalcogenide glasses and films.", "g_per_cm3": 4.87}, "thermal_conductivity": {"method": "Calculated by the harmonic theory of Allen and Feldman, in r²SCAN+rVV10 without spin, by our plane-wave PAW DFT code. That relaxed the cell's atoms again at its volume, to 0.003 eV/Å, and found its force constants by perturbation theory, at 300 eV and Γ. They were interpolated to 4×4×4 wavevectors. The long-ranged forces of the Born charges are left out in this cell, where the filled and empty levels at that k-point, which may be a defect's, lie within 0.5 eV, and the levels there are smeared by 0.05 eV. A mode's diffusivity sums its couplings to the others by the heat flux, and we gave that sum's delta function a Gaussian's standard deviation of 0.43 meV, which is four spacings of the lower half of the modes. The modes have Bose–Einstein statistics, and the structure is frozen at every temperature. Anharmonicity, the long free paths of sound waves, any electrons' heat and a film's interfaces are left out.", "known_error": "It usually reads low, and it failed its check on changes. For about 35 chalcogenide glasses and films at room temperature, it gave a median of about 0.75 of the measured value, and 0.6 to 1.15 for eight in ten. Most bulk selenides read about 0.7, as did Ge₂Sb₂Te₅, the best-measured film, while one laboratory's films and two Te-rich glasses mostly read high. It followed the changes among bulk Ge–Ga–Se glasses, but among like tellurides it did worse than assuming none. Other temperatures are unchecked, and many such glasses soften or crystallise below 600 K.", "at_300_k_w_per_m_k": 0.155, "along_x_y_and_z_at_300_k_w_per_m_k": [0.154, 0.154, 0.157], "by_temperature_w_per_m_k": {"100 K": 0.139, "150 K": 0.148, "200 K": 0.152, "250 K": 0.154, "300 K": 0.155, "400 K": 0.156, "500 K": 0.157, "600 K": 0.157}}, "run_times": ["r²SCAN+rVV10 relaxation, perturbation theory and Allen–Feldman sums in our DFT code (100 atoms): 678 s on 16 vCPUs (AMD EPYC)."]}